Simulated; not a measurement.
{"material": "amorphous In₇₇Hf₂₃ oxide", "family": "amorphous oxide semiconductors", "design": {"base": "In", "second": "Hf", "second_percent": 23, "third": null, "third_percent": 0, "fourth": null, "fourth_percent": 0}, "nominal_atomic_percent": {"Hf": 8.8, "In": 29.45, "O": 61.76}, "method": "One cell of this glass, which learned potentials quenched from the melt and DFT then relaxed. One cell's values scatter about the glass's. Springs kept the hot anions from pairing. So fast a quench leaves more disorder than a real glass has, and the composition may really crystallise or unmix. VASP then calculated the cells in r²SCAN+rVV10 at one k-point, without spin. A cell counts as relaxed if no force is over 0.15 eV/Å. A learned potential proposes how the ions follow a strain or a field, and directions in which it slides are pinned. That can leave one cell's modulus a fifth too high. The moduli are Voigt's averages, an upper bound. Neighbours are counted within 1.32 times the cation's usual distance to its three nearest anions, and their means are over the cations. The mean bond length averages each kind of bond's median. The formation energy is from the elements' crystals and molecules, whose runs had their own cutoff and k-meshes, with no correction. The electrons' responses are plain r²SCAN's. The spectrum is of independent electrons on a finer mesh, with the empty bands raised by HSE06's shift. Tauc's line is fitted where α is 30,000 to 200,000 per cm, and no gap is given where it ends well below the cells' lowest transitions. The index is at 633 nm, from ε∞ in a finite field, with that spectrum's dispersion.", "check_against_measurements": {"summary": "Against measurements on dense films and bulk glasses of oxides and oxynitrides, this method's mean error, and its root-mean-square error in a change, were: density 1% low and 5% (45 cases); Young's modulus 18% low and 21% (29 cases); index 1% high and 3% (34 cases); dielectric constant κ 3% low and 37% (76 cases); Tauc gap 13% low and 23% (31 cases, and 1 with no value). Over amorphous materials of all sorts, they were 1% high and 2% for 50 bond lengths, and 1% high and 13% for 53 coordination numbers. No formation energy or thermal conductivity was compared.", "properties": {"density": {"bar": "met", "least_change_taken_as_resolved": "12%"}, "Young's modulus": {"bar": "missed, with an error in a change of 21% (23% among films), against a bar of 11% and 64% for predicting no change", "least_change_taken_as_resolved": "26%"}, "refractive index": {"bar": "missed, with an error in a change of 4.1% among films, against a bar of 3.5% and 19% for predicting no change", "least_change_taken_as_resolved": "7%"}, "dielectric constant κ": {"bar": "missed, with an error in a change of 37% (45% among films), against a bar of 15% and 90% for predicting no change", "least_change_taken_as_resolved": "57%"}, "mean bond length": {"bar": "missed, with an error in a change of 2.7% among films, against a bar of 2% and 22% for predicting no change", "least_change_taken_as_resolved": "4%"}, "mean coordination number": {"bar": "missed, with an error in a change of 13% (15% among films), against a bar of 10% and 69% for predicting no change", "least_change_taken_as_resolved": "17%"}}}, "atoms_in_the_cell": {"Hf": 9, "In": 30, "O": 63}, "density_g_per_cm3": 7.341, "youngs_modulus_gpa": 114.271, "mean_coordination": 5.641, "mean_bond_length_angstrom": 2.137, "formation_energy_ev_per_atom": -2.256, "bulk_modulus_gpa": 117.191, "shear_modulus_gpa": 42.718, "failures": [], "structure_from_the_learned_potential": {"cubic_cell_side_angstrom": 11.117, "positions_angstrom": {"Hf": [[2.805, 10.291, 5.924], [3.246, 4.338, 9.558], [9.617, 2.113, 1.121], [10.79, 1.637, 5.541], [2.414, 7.276, 10.831], [8.549, 4.26, 9.826], [2.229, 4.726, 4.779], [4.41, 1.187, 9.334], [10.08, 4.466, 4.044]], "In": [[7.487, 2.279, 4.052], [11.094, 2.07, 9.435], [5.772, 2.298, 1.006], [7.591, 10.754, 2.23], [5.966, 3.372, 7.242], [9.388, 9.844, 4.752], [5.915, 6.138, 9.568], [0.199, 7.661, 5.826], [2.153, 10.007, 9.051], [3.191, 7.773, 3.703], [4.194, 1.578, 3.757], [0.392, 4.845, 1.312], [0.077, 4.731, 7.219], [7.305, 8.818, 8.912], [7.791, 5.057, 1.633], [6.016, 5.535, 4.239], [7.626, 0.948, 9.847], [8.061, 6.618, 6.37], [6.126, 7.997, 1.452], [7.198, 0.26, 6.708], [3.938, 5.122, 1.766], [10.173, 9.941, 7.815], [2.98, 6.994, 7.353], [1.142, 10.767, 2.844], [10.797, 6.96, 9.551], [10.536, 10.163, 10.896], [2.452, 2.404, 6.879], [5.784, 9.131, 5.036], [10.074, 7.801, 2.058], [2.297, 1.91, 0.522]], "O": [[0.552, 3.512, 5.053], [5.979, 6.007, 2.08], [6.949, 7.34, 4.781], [0.723, 6.805, 7.696], [10.252, 3.792, 11.038], [7.845, 5.837, 10.877], [1.903, 2.748, 9.568], [0.191, 6.787, 0.524], [2.273, 4.008, 0.981], [2.139, 4.567, 6.9], [6.649, 4.934, 6.106], [2.978, 7.148, 1.649], [8.059, 8.762, 1.856], [3.918, 5.682, 3.895], [9.56, 5.818, 2.43], [3.353, 0.143, 7.79], [4.408, 11.01, 4.982], [1.652, 0.9, 5.701], [9.946, 5.729, 5.734], [9.595, 8.661, 9.582], [6.068, 8.117, 10.496], [3.432, 3.065, 5.033], [6.408, 9.51, 7.01], [10.484, 8.27, 4.03], [0.195, 2.568, 7.41], [8.695, 1.321, 2.703], [9.81, 5.268, 8.674], [7.735, 3.091, 0.595], [9.406, 8.486, 6.498], [5.841, 0.636, 10.823], [10.962, 9.657, 1.69], [4.871, 3.377, 2.522], [9.441, 0.278, 6.375], [3.263, 8.139, 9.153], [4.072, 2.883, 8.096], [10.506, 3.233, 2.477], [4.218, 5.691, 10.844], [4.285, 5.594, 8.233], [6.216, 1.355, 8.286], [6.388, 1.94, 5.712], [0.221, 1.23, 0.434], [1.737, 5.691, 9.847], [0.184, 11.093, 9.133], [2.606, 1.043, 2.404], [8.242, 10.609, 8.566], [2.027, 6.731, 5.346], [6.059, 1.052, 2.696], [1.105, 8.783, 10.393], [5.022, 8.704, 3.072], [9.027, 2.322, 9.271], [0.89, 5.31, 3.36], [7.734, 4.304, 3.559], [3.023, 0.237, 10.476], [7.362, 6.9, 8.258], [4.271, 2.801, 10.689], [1.119, 9.438, 7.013], [8.778, 0.217, 0.356], [7.462, 10.448, 4.434], [2.069, 9.477, 4.147], [3.861, 8.461, 5.965], [10.737, 0.244, 4.078], [6.703, 4.136, 9.047], [9.266, 2.854, 5.072]]}}, "structure_relaxed_by_dft": {"cubic_cell_side_angstrom": 11.108, "positions_angstrom": {"Hf": [[2.799, 10.275, 5.921], [3.235, 4.328, 9.544], [9.612, 2.117, 1.124], [10.777, 1.638, 5.519], [2.373, 7.246, 10.842], [8.529, 4.258, 9.808], [2.237, 4.715, 4.79], [4.411, 1.184, 9.327], [10.053, 4.483, 4.028]], "In": [[7.475, 2.308, 4.05], [11.1, 2.056, 9.423], [5.776, 2.294, 1.01], [7.578, 10.747, 2.226], [5.921, 3.396, 7.219], [9.362, 9.824, 4.747], [5.9, 6.142, 9.563], [0.2, 7.653, 5.821], [2.16, 9.988, 9.052], [3.171, 7.754, 3.706], [4.225, 1.58, 3.787], [0.413, 4.833, 1.314], [0.079, 4.718, 7.204], [7.299, 8.819, 8.896], [7.791, 5.075, 1.618], [6.022, 5.547, 4.215], [7.624, 0.949, 9.838], [8.06, 6.609, 6.37], [6.09, 8.013, 1.44], [7.185, 0.274, 6.686], [3.947, 5.109, 1.766], [10.165, 9.939, 7.805], [2.97, 6.98, 7.362], [1.143, 10.776, 2.856], [10.774, 6.945, 9.534], [10.53, 10.152, 10.888], [2.442, 2.377, 6.881], [5.776, 9.117, 5.037], [10.089, 7.799, 2.057], [2.312, 1.892, 0.535]], "O": [[0.549, 3.519, 5.055], [5.973, 6.016, 2.066], [6.961, 7.344, 4.77], [0.711, 6.798, 7.69], [10.228, 3.811, 11.047], [7.849, 5.848, 10.854], [1.922, 2.717, 9.558], [0.224, 6.78, 0.517], [2.292, 3.994, 0.967], [2.146, 4.551, 6.918], [6.651, 4.928, 6.079], [2.969, 7.136, 1.657], [8.045, 8.755, 1.85], [3.917, 5.669, 3.896], [9.568, 5.826, 2.422], [3.333, 0.161, 7.782], [4.418, 11.0, 5.003], [1.649, 0.887, 5.659], [9.945, 5.733, 5.717], [9.573, 8.648, 9.578], [6.054, 8.13, 10.48], [3.445, 3.063, 5.049], [6.4, 9.51, 7.01], [10.483, 8.264, 4.027], [0.198, 2.542, 7.395], [8.663, 1.337, 2.697], [9.79, 5.254, 8.641], [7.732, 3.096, 0.589], [9.395, 8.477, 6.497], [5.835, 0.625, 10.808], [10.969, 9.65, 1.692], [4.907, 3.389, 2.543], [9.436, 0.286, 6.362], [3.245, 8.108, 9.162], [4.06, 2.874, 8.09], [10.508, 3.222, 2.495], [4.197, 5.689, 10.831], [4.291, 5.57, 8.219], [6.205, 1.356, 8.271], [6.354, 1.955, 5.693], [0.231, 1.235, 0.44], [1.719, 5.66, 9.821], [0.193, 11.079, 9.125], [2.618, 1.059, 2.434], [8.243, 10.611, 8.553], [2.025, 6.712, 5.351], [6.031, 1.025, 2.679], [1.093, 8.774, 10.379], [5.004, 8.685, 3.08], [9.036, 2.322, 9.286], [0.908, 5.311, 3.353], [7.768, 4.326, 3.55], [3.035, 0.221, 10.486], [7.338, 6.9, 8.245], [4.282, 2.802, 10.68], [1.122, 9.428, 7.003], [8.786, 0.224, 0.358], [7.444, 10.449, 4.431], [2.061, 9.467, 4.148], [3.858, 8.447, 5.971], [10.705, 0.238, 4.064], [6.684, 4.127, 9.033], [9.25, 2.869, 5.085]]}}, "run_times": ["melt and quench on the learned potential PET-MAD-S 1.6 (with VASP's single points, to correct its pressure), 6 runs (102 atoms): 3,765 to 7,911 s each on 16 vCPUs (AMD EPYC).", "r²SCAN+rVV10 relaxation in VASP, 6 runs (102 atoms): 749 to 3,571 s each on 16 vCPUs (AMD EPYC).", "r²SCAN response to a field in VASP, 4 runs (102 atoms): 1,302 to 2,656 s each on 16 vCPUs (AMD EPYC, Intel Xeon).", "r²SCAN+rVV10 force constants in VASP, 4 runs (102 atoms): 864 to 1,618 s each on 16 vCPUs (AMD EPYC, Intel Xeon).", "r²SCAN+rVV10 elastic constants in VASP, 6 runs (102 atoms): 1,441 to 3,028 s each on 16 vCPUs (AMD EPYC, Intel Xeon).", "HSE06 levels in VASP, 4 runs (102 atoms): 364 to 612 s each on 16 vCPUs (AMD EPYC, Intel Xeon).", "r²SCAN optical spectrum in VASP, 4 runs (102 atoms): 1,199 to 2,762 s each on 16 vCPUs (AMD EPYC, Intel Xeon)."]}